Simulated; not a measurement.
{"formula": "CsAuI3", "space_group": "I4/mmm", "property": "Seebeck coefficient against doping and temperature", "of": {"carriers": "holes"}, "method": {"name": "Boltzmann equation at a constant relaxation time, on r²SCAN's bands with spin–orbit coupling and without rVV10", "program": "The DFT code and BoltzTraP2 26.3.1", "known_error": "In our tests on 18 doped crystals with gaps under 1 eV in r²SCAN, it missed 76 measured coefficients by 24 μV/K in the median, and nine in ten by under 100."}, "notes": ["BoltzTraP2 interpolated the bands from 281 k-points that symmetry leaves distinct, and misses further points near the edges by about 1 meV.", "The undoped values hang on the gap, and the coefficient above all on the assumption that electrons and holes have the same relaxation time. At 300 K they hold only for a perfect crystal, since a real one's defects can outnumber so few carriers.", "Each mass is that of one parabolic band with as many holes and the same conductivity or Seebeck coefficient. Those are of the holes alone, and count the undoped crystal's own among them.", "While one sign of carrier conducts, the coefficient depends on how the relaxation time changes with energy, and not on its length. The second set of values has scattering in proportion to the density of states, which in doped crystals missed measurements by more, nearly always falling short, and sometimes had the wrong sign.", "The highest power factor is sought among the dopings of 10¹⁷ to 10²¹ per cm³ that give the coefficient the carriers' own sign, and leave the Fermi level within 0.5 eV of the gap.", "Doping only moves the Fermi level in the static crystal's bands, which is crude at 10²¹ per cm³. Phonon drag and polarons are left out, and whether the crystal can be so doped or so heated isn't calculated."], "caution": "Some of these results are doubtful; see the notes after them.", "values": {"net_doping_per_cm3": [1e+18, 1e+19, 1e+20, 1e+21], "seebeck_coefficient_microvolt_per_K": {"300 K": [500, 304, 126, 26], "600 K": [218, 380, 199, 55], "900 K": [-46, 136, 241, 83]}, "seebeck_coefficient_with_scattering_by_density_of_states_microvolt_per_K": {"300 K": [437, 244, 82, -17], "600 K": [148, 320, 142, -9], "900 K": [-106, 53, 178, 15]}, "seebeck_coefficient_by_axis_microvolt_per_K": {"a": {"300 K": [500, 304, 126, 25], "600 K": [211, 379, 198, 53], "900 K": [-53, 129, 239, 79]}, "c": {"300 K": [499, 304, 132, 60], "600 K": [563, 419, 236, 114], "900 K": [433, 440, 309, 154]}}, "conductivity_over_relaxation_time_1e18_per_ohm_m_s": {"300 K": [0.12, 1.2, 11, 48], "600 K": [0.18, 0.91, 8.2, 43], "900 K": [1.2, 1.3, 6.1, 37]}, "conductivity_over_relaxation_time_by_axis_1e18_per_ohm_m_s": {"a": {"300 K": [0.18, 1.8, 16, 69], "600 K": [0.27, 1.3, 12, 62], "900 K": [1.8, 2.0, 8.9, 52]}, "c": {"300 K": [0.0089, 0.087, 0.75, 5.8], "600 K": [0.011, 0.071, 0.67, 5.7], "900 K": [0.057, 0.092, 0.61, 5.5]}}, "undoped_seebeck_coefficient_microvolt_per_K": {"300 K": -49, "600 K": -57, "900 K": -68}, "undoped_seebeck_coefficient_with_scattering_by_density_of_states_microvolt_per_K": {"300 K": -13, "600 K": -108, "900 K": -124}, "undoped_seebeck_coefficient_by_axis_microvolt_per_K": {"a": {"300 K": -61, "600 K": -65, "900 K": -75}, "c": {"300 K": 891, "600 K": 569, "900 K": 429}}, "undoped_conductivity_over_relaxation_time_1e18_per_ohm_m_s": {"300 K": 0.00061, "600 K": 0.17, "900 K": 1.3}, "undoped_conductivity_over_relaxation_time_by_axis_1e18_per_ohm_m_s": {"a": {"300 K": 0.00091, "600 K": 0.25, "900 K": 1.9}, "c": {"300 K": 2.2e-05, "600 K": 0.0061, "900 K": 0.054}}, "undoped_carriers_of_each_sign_per_cm3": {"300 K": 2300000000000000.0, "600 K": 8.2e+17, "900 K": 7.9e+18}, "fermi_level_below_the_valence_band_top_eV": {"300 K": [-0.09, -0.03, 0.06, 0.24], "600 K": [-0.22, -0.12, 0.01, 0.22], "900 K": [-0.25, -0.21, -0.05, 0.19]}, "conductivity_mass_in_electron_masses": {"300 K": [0.23, 0.23, 0.26, 0.59], "600 K": [0.31, 0.31, 0.34, 0.66], "900 K": [0.44, 0.44, 0.47, 0.77]}, "seebeck_mass_in_electron_masses": {"300 K": [1.1, 1.1, 1.0, 0.88], "600 K": [1.0, 1.0, 1.0, 0.94], "900 K": [1.1, 1.1, 1.0, 0.96]}, "highest_power_factor_over_relaxation_time_1e10_W_per_m_K2_s": {"300 K": 18, "600 K": 33, "900 K": 42}, "doping_at_that_power_factor_per_cm3": {"300 K": 6e+19, "600 K": 1e+20, "900 K": 3e+20}, "seebeck_coefficient_at_that_power_factor_microvolt_per_K": {"300 K": 159, "600 K": 173, "900 K": 175}, "gap_of_these_bands_eV": 0.49}, "structure": {"cell": {"a": 8.216, "c": 11.992}, "sites": [["Cs", "4d", 0, 0.5, 0.25], ["Au", "2a", 0, 0, 0], ["Au", "2b", 0, 0, 0.5], ["I", "4e", 0, 0, 0.2183], ["I", "8h", 0.2689, 0.2689, 0]], "relaxed_in": "r²SCAN+rVV10", "starting_structure": "a measured one from the Crystallography Open Database"}, "ground_state": {"method": "r²SCAN+rVV10", "program": "dft", "energy_above_hull_meV_per_atom": 0, "magnetic_order": "none"}, "notes_on_the_results": {"notes": ["The undoped crystal's own electrons and holes change the coefficient by 10 μV/K or more up to 10¹⁹ per cm³ at 600 K and up to 10¹⁹ at 900 K, and the second set's often at heavier doping and lower temperature too. Those values, of which some even have their sign reversed, hang on the gap, and on giving electrons and holes the same relaxation time. r²SCAN usually makes a gap too narrow. HSE06 gives these bands a gap of 0.73 eV.", "The bands have a gap of 0.49 eV, against a gap of 0.54 eV without spin–orbit coupling.", "Within 0.3 eV of their top, the valence bands have maxima at a point near k = (0.42, 0, 0.02) (4 valleys), at Γ (one valley, 0.27 eV lower) and at Γ (one valley, 0.30 eV lower). Here k is in the reciprocal axes of the conventional cell. Valleys with a barrier of under 15 meV between them count as one.", "The values without an axis are for grains of all orientations side by side. It can conduct under 5% as well along c as it does at best, so the coefficient there is of little use, and a few carriers of the other sign can set it.", "The remaining notes are on the crystal's structure and ground state.", "Only estimates put some other structures of this formula higher, so one may still be lower. They rest partly on a stored DFT result in the DFT code's r²SCAN, shifted by a fit to the scale of the DFT code's r²SCAN+rVV10, and partly on a structure that a learned potential relaxed, and DFT didn't.", "In our tests on compounds of Rh, Ir, Pd, Pt or Au with oxygen or a halogen, so narrow a gap in r²SCAN+rVV10 was typically 45 to 65% narrower than HSE06's, which may itself be too wide."]}, "run_times": {"this_property": ["r²SCAN single point, 2 runs (10 atoms): 11 s (3×3×3 k-mesh) and 21 s (5×5×5 k-mesh) on 4 vCPUs.", "r²SCAN single point with band energies (10 atoms, 75 k-points, bands at 60 k-points): 8 s on 16 vCPUs (AMD EPYC).", "r²SCAN single point with band energies, 3 runs (10 atoms, 75 k-points): from 16 s (bands at 22 k-points) to 23 s (bands at 33 k-points) on 4 vCPUs (Intel Xeon), summing to 58 s.", "r²SCAN+SOC single point with band energies, 4 runs (10 atoms, 75 k-points): from 23 s (bands at 18 k-points) to 89 s (bands at 85 k-points) on 16 vCPUs (Intel Xeon), summing to 4.4 min.", "BoltzTraP2, band interpolation and Boltzmann transport (10 atoms, 8 bands, 281 irreducible k-points): 6 s on 4 vCPUs (AMD EPYC).", "BoltzTraP2, band interpolation and search for valleys (10 atoms, 8 bands, 281 irreducible k-points): 5 s on 4 vCPUs (AMD EPYC).", "Together these used 79 vCPU-minutes."]}}